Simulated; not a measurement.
{"formula": "Ca2TiSiO6", "space_group": "Fm-3m", "property": "effective masses", "method": {"name": "r²SCAN without spin–orbit coupling or phonons, as the bare bands' conductivity masses, averaged over each edge's carriers at 300 K", "program": "The DFT code and BoltzTraP2 26.3.1", "known_error": "In our tests against HSE06 with spin–orbit coupling, r²SCAN's mean masses were 8% off for the electrons of 12 semiconductors and 13% off for the holes of nine, which were mostly too light."}, "notes": ["The distance to the next band is the least at one k-point, among the states within 0.1 eV of the edge.", "The remaining notes are on the crystal's structure and ground state.", "The measured crystal that matches it was made under high pressure, and may be only metastable at normal pressure.", "The gap in r²SCAN is typically 20 to 30% too narrow, by our tests."], "structure": {"cell": {"a": 7.413}, "sites": [["Ca", "8c", 0.25, 0.25, 0.25], ["Ti", "4a", 0, 0, 0], ["Si", "4b", 0.5, 0.5, 0.5], ["O", "24e", 0.2605, 0, 0]], "relaxed_in": "r²SCAN", "starting_structure": "a measured one from the Crystallography Open Database"}, "values": {"electron_mass_mₑ": 1.4, "electron_density_of_states_mass_mₑ": 3.9, "effective_density_of_conduction_states_at_300_K_per_cm3": 1.9e+20, "conduction_bottom_at": "Γ", "distance_to_the_next_conduction_band_eV": 0.0, "hole_mass_mₑ": 1.7, "hole_density_of_states_mass_mₑ": 4.5, "effective_density_of_valence_states_at_300_K_per_cm3": 2.4e+20, "valence_top_at": "Γ", "distance_to_the_next_valence_band_eV": 0.0}, "ground_state": {"method": "r²SCAN", "program": "dft", "energy_above_hull_meV_per_atom": 82, "magnetic_order": "none"}, "notes_on_the_results": {"notes": ["Three bands meet at the conduction bottom.", "Three bands meet at the valence top."]}, "run_times": {"this_property": ["r²SCAN single point with band energies, 3 runs (10 atoms, 5×5×5 k-mesh): from 5 s (bands at 29 k-points) to 8 s (bands at 123 k-points) on 4 vCPUs, summing to 18 s.", "r²SCAN single point with band energies, 2 runs (10 atoms, 5×5×5 k-mesh, bands at 320 k-points): 4 to 6 s each on 16 vCPUs.", "BoltzTraP2, band interpolation and Boltzmann transport (10 atoms, 6 bands, 240 irreducible k-points): 7 s on 4 vCPUs (AMD EPYC).", "Together these used 4.3 vCPU-minutes."]}}